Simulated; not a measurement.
{"formula": "Ti3Te3S", "space_group": "P2_1/m", "property": "Bader charges", "method": {"name": "r²SCAN, with Bader's analysis of the density", "program": "our DFT code", "known_error": "In our tests on over 100 crystals, our DFT code's and VASP's mean charges of an element differed by 0.01 e in the median, and by about 0.3 e at most, in perchlorates, where our DFT code's match a calculation with all the electrons."}, "notes": ["Sites are numbered by element in the order of the structure's list, and are given only where an element's atoms differ by 0.05 e or more.", "A Bader charge is not an oxidation state: in a salt it's usually smaller, and in an alloy it also counts how the atoms share the space.", "Our own script averages the atoms' charges, and gives any maximum of the density on a bond between two like atoms of a non-metal or metalloid to those atoms.", "Electrons between the atoms, as in an electride, count as an atom's unless the density has a maximum there.", "The values leave out spin–orbit coupling.", "The remaining notes are on the crystal's structure and ground state.", "Without a U, r²SCAN can turn an insulating sulfide or selenide with moments into a metal, as r²SCAN did GaV₄S₈ in our tests, though most such metals had no gap in HSE06 either.", "r²SCAN can give a metal moments that are too large, or that the real one lacks, and can choose the wrong order."], "caution": "The crystal's structure or ground state is in some doubt; see the notes after the results.", "structure": {"cell": {"a": 7.746, "b": 3.745, "c": 10.867, "beta": 90.38}, "sites": [["Ti", "2e", 0.0945, 0.25, 0.3884], ["Ti", "2e", 0.1284, 0.25, 0.8348], ["Ti", "2e", 0.6897, 0.25, 0.37], ["Te", "2e", 0.1287, 0.25, 0.1269], ["Te", "2e", 0.6196, 0.25, 0.1261], ["Te", "2e", 0.622, 0.25, 0.6207], ["S", "2e", 0.1124, 0.25, 0.6145]], "relaxed_in": "r²SCAN", "starting_structure": "a calculated one from the Alexandria database"}, "values": {"mean_charges_e": {"Ti": 1.43, "Te": -0.87, "S": -1.68}, "charges_of_unlike_sites_e": {"Ti1": 1.45, "Ti2": 1.43, "Ti3": 1.4, "Te1": -0.85, "Te2": -0.81, "Te3": -0.94}, "mean_basin_volumes_Å3": {"Ti": 11.1, "Te": 34.3, "S": 21.6}}, "ground_state": {"method": "r²SCAN", "program": "our DFT code", "energy_above_hull_meV_per_atom": 89, "magnetic_order": "ferrimagnetic", "kind_of_order_is_decided_in_this_method": false}, "notes_on_the_results": {"notes": ["The remaining notes are on the crystal's structure and ground state.", "The magnetic order is undecided, since the lowest states are too close to rank with confidence."]}, "run_times": {"this_property": ["Our DFT code, r²SCAN single point with Bader charges (14 atoms, 320 k-points, spin-polarised): 2.9 min on 16 vCPUs (Intel Xeon)."]}}